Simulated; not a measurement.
{"formula": "GaAlN2", "space_group": "Pmc2_1", "property": "point defect", "of": {"defect": "Si on Al's site"}, "method": {"name": "DD-RSH-CAM supercell at one k-point, with the atoms held where r²SCAN left them after a search in PBEsol, and corrected for its size", "program": "VASP 6.6.1, with our DFT code for the band gap and the permittivities, and pydefect 0.10.1 for the correction", "known_error": "Seventeen donors' levels were 0.19 eV from measured ones on average, but the six deeper than 0.1 eV were 0.4 off and the worst 1.7."}, "notes": ["Charges from +1 to −1 were calculated, in a supercell of 64 atoms whose images lie 9.8 Å apart. There, at one mean-value k-point, away from Γ, VASP relaxed eight defect structures with PBEsol, and then, with r²SCAN, the best at each charge that the defect held. A relaxation stops, often at its first step in the second functional, once it is predicted to gain under 4 meV more in the first or 8 meV in the second, and that gain is counted. One that runs out of steps may have up to 50 meV left. The size correction (after Kumagai and Oba) uses a static permittivity of 8.6 to 9.7 by axis.", "Only the nearest neighbours are listed, so longer bonds may be left out.", "A shallow level's depth isn't the hybrid's own, since the model takes its mass and permittivity from the study in r²SCAN.", "The remaining notes are on the crystal's structure and ground state.", "The gap in r²SCAN is typically 20 to 30% too narrow, by our tests."], "caution": "Some of these results are doubtful; see the notes after them.", "structure": {"cell": {"a": 3.145, "b": 5.438, "c": 5.093}, "sites": [["Ga", "2a", 0, 0.1683, 0], ["Al", "2b", 0.5, 0.3342, 0.4995], ["N", "2a", 0, 0.1734, 0.385], ["N", "2b", 0.5, 0.3404, 0.8712]], "relaxed_in": "r²SCAN", "starting_structure": "an ordered model of a disordered alloy, made by putting other elements into a structure from the Materials Project or the Crystallography Open Database and relaxing it with the learned potential PET-OMat"}, "values": {"host_band_gap_eV": 5.02, "stable_charges": [1, 0], "transition_levels": [{"charges": "+1/0", "above_valence_band_eV": 4.98, "below_conduction_band_eV": 0.04, "kind": "shallow donor"}]}, "ground_state": {"method": "r²SCAN", "program": "our DFT code", "energy_above_hull_meV_per_atom": 3, "magnetic_order": "none"}, "notes_on_the_results": {"notes": ["VASP then ran DD-RSH-CAM on two of the defect's structures and on the perfect cell, with the atoms held. Those are the states that were stable in r²SCAN or might become so, and the hybrid hasn't tested any other charge. The valence-band top is the perfect cell's highest level, moved by r²SCAN's step from its k-point to the true top, and the gap of 5.0 eV is DD-RSH-CAM's by our DFT code. DD-RSH-CAM's share of exact exchange falls from 100% at short range to 21% at long range, which is the inverse of the crystal's electronic permittivity, and is half way between at 0.3 Å.", "As the Fermi level rises through the gap, the defect's charge goes from +1 to 0. (+1/0) is shallow: no deeper state of its electron was found, and a hydrogen-like model with a calculated band mass of 0.26 free-electron masses binds it by roughly 0.044 eV. No negative state was found to be stable in the gap.", "Counting from the valence-band top, the study from r²SCAN's energies, in HSE06's gap of 4.4 eV, has (+1/0) shallow, about 0.044 eV from the conduction-band bottom by a hydrogen-like model.", "At a charge of +1, it has 4 N at 1.78 Å, where Al had 4 N at 1.89 Å.", "In DD-RSH-CAM some of the charge is in a band at a charge of 0, so that state is left out.", "These further numbers aren't settled. A state at a charge of 0 isn't counted, since some of the charge is in a band. If it is counted, then by DD-RSH-CAM's own states, at +1 and 0, (+1/0) lies 0.29 eV inside the conduction band. The energy of so spread an electron depends on the cell. At its one k-point, the perfect crystal's lowest empty level lies 1.04 eV above the conduction-band bottom, and the electron gains up to 0.43 eV by exchange with itself."]}, "run_times": {"this_property": ["Our DFT code, r²SCAN DFPT permittivity and Born charges with their ground state (8 atoms, 108 k-points, further k-points of its own for the field's response): 13 s on 4 vCPUs (AMD EPYC).", "Our DFT code, RPA@r²SCAN dielectric matrix at one q-point with its ground state (8 atoms, 8 k-points, 782 empty bands, 150 eV screening cutoff): 16 s on 4 vCPUs (AMD EPYC).", "Our DFT code, DD-RSH-CAM single point (8 atoms, 72 k-points): 16 s on 16 vCPUs (AMD EPYC).", "Our DFT code, r²SCAN single point (8 atoms, 108 k-points): 5 s on 4 vCPUs (AMD EPYC).", "Our DFT code, HSE06 single point (8 atoms, 72 k-points): 9 s on 16 vCPUs (AMD EPYC).", "Our DFT code, r²SCAN single point with band energies (8 atoms, 250 k-points, bands at 4 k-points): 7 s on 4 vCPUs (AMD EPYC).", "Our DFT code, r²SCAN DFPT Γ-point phonons, permittivity and Born charges with their ground state (8 atoms, 108 k-points, further k-points of its own for the field's response): 10 s on 16 vCPUs (AMD EPYC).", "pydefect, finite-size charge corrections, 11 runs: 2 to 3 s each on 4 vCPUs (AMD EPYC), summing to 26 s.", "Its runs, timed or not, include those on the perfect crystal, and the semilocal search for the defect's structures."]}}